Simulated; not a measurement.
{"formula": "Zr2Ni", "space_group": "I4/mcm", "property": "sound speeds, the Debye temperature, and rough estimates of the thermal conductivity", "method": {"name": "Christoffel's equation for sound, starting from the crystal as relaxed in LDA", "program": "dft", "run_in": "LDA", "by_quantity": ["Debye temperature, longitudinal speed of sound, transverse speed of sound: LDA, from the elastic constants"], "in_general": "The elastic constants, from strained cells in the ground state's own method, give the speeds and the Debye temperature. Cahill's model gives the conductivity of a glass, and Slack's formula a rough one for the crystal, with no scattering calculated and the anharmonicity guessed from Poisson's ratio. In our test on 51 measured crystals, with r²SCAN's elastic constants, Slack's was typically off by a factor of 2.6, either way. The ground state's own program gives the stresses. Our own scripts fit the elastic constants to them, and apply the published formulas."}, "structure": {"cell": {"a": 6.368, "c": 5.076}, "sites": [["Zr", "8h", 0.1627, 0.6627, 0], ["Ni", "4a", 0, 0, 0.25]], "relaxed_in": "LDA", "starting_structure": "a measured one from the Crystallography Open Database"}, "values": {"longitudinal_sound_speed_of_a_polycrystal_in_km/s": 4.73, "shear_sound_speed_of_a_polycrystal_in_km/s": 1.84, "Debye_mean_of_the_sound_speeds_in_km/s": 2.05, "highest_sound_speed_in_any_direction_in_km/s": 4.94, "lowest_sound_speed_in_any_direction_in_km/s": 1.2, "acoustic_impedance_of_a_polycrystal_in_MRayl": 36.8, "Debye_temperature_from_the_elastic_constants_in_K": 237, "least_lattice_thermal_conductivity_at_300_K_by_Cahill's_model_in_W/(m_K)": 0.65, "lattice_thermal_conductivity_at_300_K_by_Slack's_formula_in_W/(m_K)": null}, "notes_on_the_results": {"notes": ["Sound, from the elastic constants by the DFT code's LDA: in a polycrystal 4.73 km/s lengthwise and 1.84 in shear, from a bulk modulus of 139 GPa, a shear modulus of 26.3 GPa and a density of 7.78 g/cm³. Its acoustic impedance is 36.8 MRayl.", "The three waves' speeds in km/s are 4.94, 1.98 and 1.20 along a; 4.90, 1.98 and 1.98 along c. Over all directions they range from 1.20 to 4.94.", "Debye temperature: 237 K, from a mean speed of 2.05 km/s, which is over the single crystal's directions and weights the slowest waves most.", "Cahill's model gives 0.65 W/(m K) at 300 K for the conductivity that its lattice would have as a glass, which is roughly the least that it could have.", "In LDA it is a metal, whose electrons carry and scatter heat, so Slack's estimate is left out."]}, "run_times": {"this_calculation": ["LDA relaxation in a fixed cell for the elastic constants, 4 runs (6 atoms, 14×14×14 k-mesh): from 19 s (4 steps) to 67 s (5 steps) on 16 vCPUs (AMD EPYC), summing to 2.7 min."]}}